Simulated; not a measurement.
{"formula": "SrN", "space_group": "C2/m", "property": "vacancy", "of": {"defect": "Sr vacancy", "site": ["Sr", "4i", 0.346, 0, 0.1121], "charge": 0}, "method": {"name": "r²SCAN supercell, relaxed in a fixed cell", "program": "dft", "known_error": "In 25 pure metals the vacancy's energy was 0.3 eV from the measured one on average and up to 1.1 eV off, and five vacancies other than O's in compounds with a gap were 0.2 to 1.1 eV too low; no alloy or metallic compound was checked, and of magnetic compounds only two oxides, whose O vacancies were 0.3 and 0.9 eV too high."}, "notes": ["It is in an antiferromagnetic supercell of 64 atoms that repeats every 10.8 Å.", "In the compound the chemical potential of Sr is at most its element's, and wherever it is lower, the vacancy costs less by as much.", "Only the neutral defect was calculated, though in a crystal with a gap a charged one may cost less.", "An element's sites are numbered in the order in which the structure lists them.", "The remaining notes are on the crystal's structure and ground state.", "r²SCAN can choose the wrong magnetic order, or give one to a crystal that really has none."], "caution": "The crystal's structure or ground state is in some doubt; see the notes after the results.", "structure": {"cell": {"a": 13.492, "b": 3.79, "c": 6.705, "beta": 94.38}, "sites": [["Sr", "4i", 0.144, 0, 0.4115], ["Sr", "4i", 0.346, 0, 0.1121], ["N", "4i", 0.2545, 0, 0.7516], ["N", "4i", 0.4781, 0, 0.4156]], "relaxed_in": "r²SCAN", "starting_structure": "a measured one from the Crystallography Open Database"}, "values": {"formation_energy_with_its_atom_put_in_its_element_eV": 3.45, "the_same_with_no_atom_moved_eV": 4.61, "element_as": "fcc Sr (space group Fm-3m, ferromagnetic in r²SCAN, unlike the real metal; the moments lower that metal by about 8 meV per Sr atom)", "change_of_net_moment_muB": 2.0}, "ground_state": {"method": "r²SCAN", "program": "dft", "energy_above_hull_meV_per_atom": 0, "magnetic_order": "antiferromagnetic"}, "notes_on_the_results": {"notes": ["Of the sites that DFT relaxed, the cheapest is Sr2.", "Relaxing moves the nearest atoms: 4 N by between 0.86 Å inwards and 0.44 Å outwards. That counts only the distance from the site, and the whole move is up to 3.11 Å. The distances that shorten by 0.4 Å or more, to under 3.6 Å, are 1 N–N from 3.79 to 1.25 Å, 2 N–Sr from 4.61 to 2.77 Å, 1 N–Sr from 5.93 to 2.84 Å and 1 N–N from 3.76 to 3.29 Å.", "The crystal's gap in r²SCAN is 0.57 eV, and the vacancy leaves 2.0 electrons in it, about 0.3 eV above the valence band.", "A learned potential (PET-OMat) gave DFT its first guesses. It also pushed the atoms around this vacancy to look for other minima, and the lowest that it reached in that way led DFT to a higher form. Eight further starting structures for DFT had a new bond between two of the vacancy's anions. One of those gave the lowest form. Also relaxed: Sr2 from a pushed guess, 0.23 eV higher (its largest move is N's 3.17 Å, its shortest new contact is N–N at 1.26 Å and its highest filled level lies about 0.4 eV above the valence band); Sr1 from a pushed guess, 0.25 eV higher (its largest move is N's 3.27 Å, its shortest new contact is N–N at 1.23 Å and its highest filled level lies about 0.3 eV above the valence band); Sr2 from its first guess, 0.47 eV higher (its largest move is N's 0.33 Å); Sr1 from a starting structure with bonded anions, 0.49 eV higher; Sr1 from its first guess, 0.63 eV higher; Sr2 from a starting structure with bonded anions, 0.79 eV higher; Sr2 from a starting structure with bonded anions, 0.81 eV higher; Sr1 from a starting structure with bonded anions, 1.44 eV higher; Sr1 from a starting structure with bonded anions, 1.47 eV higher.", "The remaining notes are on the crystal's structure and ground state.", "Where a spin is spread over several atoms, as here, the gap in r²SCAN was typically about half of HSE06's in our tests."]}, "run_times": {"this_property": ["The learned potential PET-OMat, relaxations of a supercell with a vacancy (63 atoms, 2 defect positions): 61 s on 16 vCPUs (Intel Xeon).", "r²SCAN relaxation in a fixed cell, 16 runs (8 k-points, spin-polarised): from 42 s (64 atoms, 6 steps) to 7.0 min (63 atoms, 12 steps) on 16 vCPUs, summing to 61 min.", "r²SCAN single point, 14 runs (spin-polarised): from 11 s (16 atoms, 32 k-points) to 2.6 min (63 atoms, 36 k-points) on 16 vCPUs, summing to 19 min.", "Together these used 22 vCPU-hours.", "Its runs, timed or not, include those on the perfect crystal, but not any shared ones behind its element's energy."]}}